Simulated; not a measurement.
{"formula": "Tb2TeSe2", "space_group": "Immm", "property": "refractive index and optical absorption", "method": {"name": "r²SCAN+rVV10 by independent particles, moved to HSE06's gap, without excitons, local fields, phonons or spin–orbit coupling", "program": "our DFT code", "known_error": "We have no test with 4f electrons held in the core, and in our tests on 54 other crystals with direct gaps over 1.2 eV, it missed the refractive index measured below the gap by 3% on average."}, "notes": ["If p, d or f levels of Te form a band edge, spin–orbit coupling mixes them, which can brighten a weak or forbidden transition, though not one that parity forbids, and can shrink the spread between polarisations. The 4f electrons of Tb are held in the core, so every transition from or to them is missing, and the real crystal can absorb light below these onsets.", "The onsets share the error of HSE06's gap. In our tests on six semiconductors with 4f electrons in the core, HSE06's gap was narrower than the measured one, mostly an edge of absorption, by 0.35 eV on average and by up to 0.6.", "Coordinates of k are in the reciprocal axes of the conventional cell.", "The remaining notes are on the crystal's structure and ground state.", "Tb is calculated as trivalent, with its 4f electrons held in the core, so their moment and levels are left out. Its PAW file is pslibrary's, regenerated with an added f projector that was set by agreement with VASP.", "The gap in r²SCAN+rVV10 is typically 20 to 30% too narrow, by our tests.", "With spin–orbit coupling a gap in r²SCAN+rVV10 is usually too narrow, so it needn't be nearer the real one than the gap without.", "The ground state's values with spin–orbit coupling are our DFT code's without it, plus the changes that VASP finds in r²SCAN, since our DFT code can't add it with our PAW files that hold 4f electrons in the core."], "caution": "Some of these results are doubtful; see the notes after them.", "structure": {"cell": {"a": 4.233, "b": 5.641, "c": 13.335}, "sites": [["Tb", "4i", 0, 0, 0.1658], ["Te", "2b", 0, 0.5, 0.5], ["Se", "4j", 0.5, 0, 0.3095]], "relaxed_in": "r²SCAN+rVV10", "starting_structure": "a calculated one, made by putting other elements into a structure from the Materials Project or the Crystallography Open Database and relaxing it with the learned potential PET-OMat"}, "values": {"refractive_index_at_long_wavelengths": 2.63, "electronic_permittivity": 6.91, "refractive_index_at_589_nm": 2.96, "refractive_index_at_589_nm_by_polarisation": {"along a": 3.12, "along b": 2.78, "along c": 2.97}, "birefringence_at_long_wavelengths": 0.192, "birefringence_at_589_nm": 0.336, "abbe_number": null, "onset_of_direct_absorption_at_1_per_μm_eV": 2.5, "onset_above_band_gap_eV": 0.46, "onset_of_direct_absorption_at_10_per_μm_eV": 2.74, "direct_absorption_at_589_nm_per_μm": 0, "efficiency_of_an_ideal_solar_cell_0.5_μm_thick_by_direct_absorption_percent": 9.5}, "ground_state": {"method": "r²SCAN+rVV10", "program": "our DFT code", "energy_above_hull_meV_per_atom": 24, "magnetic_order_without_4f_moments": "none"}, "notes_on_the_results": {"notes": ["Every transition is moved up by 0.43 eV, which makes the least direct gap 2.49 eV, as in HSE06. The band gap in HSE06 is 2.04 eV, and without phonons nothing is absorbed between the two.", "The transition across r²SCAN+rVV10's least direct gap, at the zone-boundary point k = (0, 0.5, 0.5), is weak: its Kane energy 2|p|²/m is 0.89 eV, as a mean over polarisations (0.00 along a, 0.21 along b and 2.5 along c). The first transition at that point whose mean Kane energy is 1 eV or more lies 0.55 eV higher.", "Some polarisation reaches 1 per μm at 2.49 eV, and at 2.78 eV all of them do, a spread of 0.29 eV. By axis, it is first reached at 2.69 eV along a, 2.78 eV along b and 2.49 eV along c.", "Up to 9 eV, the mean ε₂, smoothed by 0.1 eV, has peaks of 7.9 at 4.3 eV, 7.4 at 5.9 eV and 6.4 at 7.8 eV.", "The mean index rises by 0.4787 from 656 to 486 nm, for an Abbe number of 4.1, which doesn't count, since the crystal absorbs at or near those wavelengths.", "Sunlight (AM1.5G) offers 13.8 mA/cm² above the band gap of 2.04 eV, of which a film 500 nm thick on a mirror, with no reflection at its front, absorbs 6.0 by direct transitions. With only the radiative loss of a perfect absorber with that gap, a film's efficiency would be 9.5%. With so indirect a gap a real film also absorbs with a phonon's help, as silicon does, and could be far more efficient.", "Spin–orbit coupling, which is left out, narrows the least direct gap by an estimated 0.08 eV, and may move the onsets by as much.", "The remaining notes are on the crystal's structure and ground state.", "The ground state's band edges weren't searched for again with spin–orbit coupling, so its gap with that may be too wide."]}, "run_times": {"this_property": ["Our DFT code, HSE06 single point with band energies (5 atoms, 72 k-points, bands at 7 k-points): 90 s on 16 vCPUs (Intel Xeon).", "Our DFT code, r²SCAN+rVV10 single point with independent-particle optics (5 atoms, 120 k-points, 60-point k-mesh for the optics, 74 bands, k·p interpolation between the k-points): 65 s on 4 vCPUs (Intel Xeon).", "Our DFT code, r²SCAN+rVV10 single point with independent-particle optics (5 atoms, 120 k-points, 1 k-point for the optics, 21 empty bands): 22 s on 4 vCPUs (Intel Xeon).", "Together these used 30 vCPU-minutes."]}}